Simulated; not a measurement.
{"formula": "Y8Pt3Se4S", "space_group": "R-3m", "property": "orbital make-up of the electronic states", "method": {"name": "r²SCAN, with Löwdin's projections of the states", "program": "our DFT code", "known_error": "In our tests on 61 crystals, our DFT code and VASP agreed within 0.05 eV on a centre and 1 point on a share nine times in ten, but another choice of orbitals often changes a share by 10 to 60% of itself, and typically moves a centre by 0.1 eV, or by 0.3 for an early metal's d and 0.7 for a metal's p."}, "notes": ["Our DFT code projects the states on free atoms' orbitals, made orthogonal by Löwdin's method, and our own script averages over energy, so counts and shares are approximate.", "A shell's centre is the mean energy of the middle 80% of its filled states, over all its element's atoms, and its marks are the means around their 10% and 90% points. Its count includes its share of the bonds, so a formally empty shell has one too.", "Energies are from the Fermi level, and states are counted down to −12 eV, or −17 for Y 4d, Se 4p and S 3p. A shell may have gaps between its marks, so its centre is a mean and needn't be a level. Weight in a distant band can pull a mark far out, and the centre too.", "Densities of states are of both spins, and are converged to about 5%, except beside narrow peaks and in dips. Those at the Fermi level are averaged over about 0.1 eV, so beside a steep edge they take in its tail.", "The rest of the states lies in shells that aren't named, such as most elements' outer s, or in no orbital, as between the atoms. Most metals' empty p shells aren't projected on, so their neighbours' counts and shares take in part of that weight.", "The d shell of Y is wide enough to take in part of the neighbours' states, so its weight in the filled states and at the Fermi level can be too high.", "These states are calculated without spin–orbit coupling, which would split Pt 5d and Se 4p."], "values": {"filled_shells": {"Y 4d": {"electrons_per_atom": 2.0, "centre_eV": -3.11, "lower_mark_eV": null, "upper_mark_eV": -0.2}, "Pt 5d": {"electrons_per_atom": 9.0, "centre_eV": -3.72, "lower_mark_eV": -4.4, "upper_mark_eV": -3.1}, "Se 4p": {"electrons_per_atom": 4.7, "centre_eV": -4.34, "lower_mark_eV": -5.6, "upper_mark_eV": -3.2}, "S 3p": {"electrons_per_atom": 4.7, "centre_eV": -4.9, "lower_mark_eV": -5.8, "upper_mark_eV": -3.6}}, "states_at_the_fermi_level_per_eV_per_atom": 0.66, "mean_states_per_eV_per_atom_in_ranges_from_the_fermi_level": {"−1.5 to 0 eV": 0.33, "−0.3 to 0 eV": 0.73, "0 to 0.3 eV": 0.64, "0 to 1.5 eV": 0.52}, "shares_at_the_fermi_level_percent": {"Y 4d": 72, "Pt 5d": 4, "Se 4p": 4, "S 3p": 1, "the rest": 19}, "states_at_the_fermi_level_per_eV_per_atom_of_its_element": {"Y 4d": 0.96, "Pt 5d": 0.14, "Se 4p": 0.1, "S 3p": 0.063}}, "structure": {"cell": {"a": 8.055, "c": 20.695}, "sites": [["Y", "6c", 0, 0, 0.2428], ["Y", "18h", 0.164, 0.836, 0.0887], ["Pt", "9d", 0.5, 0, 0.5], ["Se", "3a", 0, 0, 0], ["Se", "9e", 0.5, 0, 0], ["S", "3b", 0, 0, 0.5]], "relaxed_in": "r²SCAN", "starting_structure": "a calculated one from the Alexandria database"}, "ground_state": {"method": "r²SCAN", "program": "our DFT code", "energy_above_hull_meV_per_atom": 52, "magnetic_order": "none"}, "notes_on_the_results": {"notes": ["Part of Y 4d lies far down, among the s bands, which pull its lower mark down to −7.6 eV, so that isn't given as a value.", "Within 1.5 eV of the Fermi level the density of states, per eV and atom and averaged over about 0.1 eV, is highest (0.78) at −0.15 eV. It stays above half of that from −0.47 to +1.43 eV. Within 1.5 eV of the Fermi level it is lowest (0.009) at the lower end of that range."]}, "run_times": {"this_property": ["Our DFT code, r²SCAN single point with density of states (16 atoms, 6×6×6 k-mesh, 10×10×10 k-mesh for the density of states): 51 s on 16 vCPUs (Intel Xeon)."]}}